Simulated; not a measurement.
{"formula": "BiZnF5", "space_group": "C2/c", "property": "effective masses", "method": {"name": "r²SCAN without spin–orbit coupling or phonons, as the bare bands' conductivity masses, averaged over each edge's carriers at 300 K", "program": "The DFT code and BoltzTraP2 26.3.1", "known_error": "Without spin–orbit coupling, masses in compounds of Tl, Pb, Bi, Po or At can be far off, and in our tests on two lead chalcogenides were about four times the measured ones or more."}, "notes": ["A carrier's mass is the harmonic mean over directions.", "The distance to the next band is the least at one k-point, among the states within 0.1 eV of the edge.", "Spin–orbit coupling on its heavy atoms can change the masses markedly.", "Coordinates of k are in the reciprocal axes of the conventional cell.", "The remaining notes are on the crystal's structure and ground state.", "Without spin–orbit coupling, the gap in r²SCAN of a compound of Pb, Bi or Po can be far wider than the real one, as it is in PbTe and Bi₂Te₃.", "With spin–orbit coupling a gap in r²SCAN is usually too narrow, so it needn't be nearer the real one than the gap without."], "caution": "Some of these results are doubtful; see the notes after them.", "structure": {"cell": {"a": 9.201, "b": 6.627, "c": 8.489, "beta": 118.13}, "sites": [["Bi", "4a", 0, 0, 0], ["Zn", "4e", 0, 0.5147, 0.25], ["F", "4e", 0, 0.8557, 0.25], ["F", "8f", 0.0385, 0.3179, 0.4396], ["F", "8f", 0.2302, 0.4361, 0.8365]], "relaxed_in": "r²SCAN", "starting_structure": "a calculated one from the Alexandria database"}, "values": {"electron_mass_mₑ": 0.69, "electron_masses_by_direction_mₑ": {"along c": 0.44, "normal to the bc plane": 0.87, "along b": 1.0}, "electron_density_of_states_mass_mₑ": 1.1, "effective_density_of_conduction_states_at_300_K_per_cm3": 2.9e+19, "conduction_bottom_at": "zone-boundary point k = (0.5, 0.5, 0)", "distance_to_the_next_conduction_band_eV": 0.6, "hole_mass_mₑ": 1.6, "hole_masses_by_direction_mₑ": {"normal to the bc plane": 0.85, "along b": 1.7, "along c": 15}, "hole_density_of_states_mass_mₑ": 2.8, "effective_density_of_valence_states_at_300_K_per_cm3": 1.2e+20, "valence_top_at": "zone-boundary point k = (1, 0, 0)", "distance_to_the_next_valence_band_eV": 0.13}, "ground_state": {"method": "r²SCAN", "program": "dft", "energy_above_hull_meV_per_atom": 137, "magnetic_order": "none"}, "notes_on_the_results": {"notes": ["HSE06 puts the valence top near k = (0.67, 0, −0.17), so the holes' masses may differ from these.", "The remaining notes are on the crystal's structure and ground state.", "The crystal's relaxation moved far from the starting structure.", "Another structure of this formula, one from the Materials Project in space group C2/c too but with its atoms arranged differently, lies 76 meV per atom below the crystal."]}, "run_times": {"this_property": ["r²SCAN single point with band energies, 5 runs (14 atoms, 48 k-points): from 6 s (bands at 72 k-points) to 13 s (bands at 320 k-points) on 16 vCPUs (Intel Xeon), summing to 50 s.", "BoltzTraP2, band interpolation and Boltzmann transport (14 atoms, 3 bands, 585 irreducible k-points): 6 s on 4 vCPUs (AMD EPYC).", "Together these used 14 vCPU-minutes."]}}